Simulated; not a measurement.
{"step": "SiH2CH3* → CH3* + SiH2*", "face": "C49-TiSi₂(021)", "about": "Part of a network of reactions for the thermal atomic layer deposition of TiSi2 on itself. The slab was cut from the crystal at rev-vdW-DF2's lattice (a = 3.537, b = 13.585, c = 3.572 Å), and is 8.6 Å thick, with its lowest 56% of atoms held and Si outermost. In rev-vdW-DF2 it had the lowest surface energy, by only 0.1%, of 34 endings of 9 low-index faces that aren't polar, each in its smallest cell, at chemical potentials midway between those of the film's equilibria with its two neighbouring solids. In rev-vdW-DF2's tests of this slab with Cl, CO and an adatom, a finer k-mesh than the energies' moved an energy of adsorption by up to 0.010 eV (0.7%), a wider cell (where the site was the same) by 0.01 eV (0.8%), and more held layers by 0.04 eV (3.3%), where the percentages are of those energies' mean size. By rev-vdW-DF2's static energies this ending would take up more Si even at the film's Si-poor limit, so a lone fragment here binds to a face that would probably be partly covered. The solid TiSi2 of a cycle's reactions is the usual form, against which this one's static energy is -0.015 eV an atom in rev-vdW-DF2. The film is taken to be this form of the crystal, though it may grow in another, or be amorphous.", "method": "Plane-wave PAW DFT in our DFT code. rev-vdW-DF2 made the structures and vibrations, from starts that learned potentials proposed, and r²SCAN+rVV10, optB88-vdW and RPBE are single points on those structures. optB88-vdW is close kin to rev-vdW-DF2, so their agreement shows little, and RPBE has no dispersion, so it binds large fragments too weakly. A star marks what is adsorbed. Each fragment is alone in its cell on a clean face, where a film that grows is crowded and rough. Energies are electronic, with no zero-point energy unless they say so. The slab is Ti30Si60, with its lowest 50 atoms held, in a cell of 1.36 nm² by 25 Å, with a dipole correction. Its k-mesh is 2×2 shifted for structures and 3×3 for energies, which are extrapolated from a Gaussian smearing of 0.2 eV. Each energy had a search for lower electronic states. rev-vdW-DF2's also tested for a magnet, and the other methods have spin only where it found one. Wavenumbers are with the slab held still, so by the reduced mass the stretch of a bond to one of its atoms is too low, by up to about half where that atom is much the lighter. Reactants and products are each at their lowest found, and apart, from runs that aren't among those timed here. Atoms count as bonded within 1.22 times the sum of their covalent radii plus 0.1 Å, and hollows of different stacking aren't told apart.", "search": "The learned potential PET-MAD began 18 scans and 40 guesses with the bonds half made, and refined the lowest, which it also tried at 24 other places. Another learned potential climbed from 32 copies of the lowest tops. DFT tried 4 of the lowest paths, and a lower one may exist. Moves between sites and conformers are taken to be faster than the step. One calculator jumped between all these structures, which is the likely cause of any warning on its trajectory's energy.", "known_errors": ["Against 15 barriers of small molecules on Ru, Rh, Ir and NiAl, derived from measurements (three are those of functionals that match molecular beams, one of them RPBE), the mean absolute error was 0.41 eV (46% of the mean size) in rev-vdW-DF2, 0.50 (55%) in r²SCAN+rVV10, 0.35 (39%) in optB88-vdW and 0.16 (18%) in RPBE. On average rev-vdW-DF2 put the 7 from the gas 0.56 eV (77%) too low, the 5 splittings on the surface 0.29 eV (31%) too low and the 3 recombinations 0.28 eV (22%) too high. In rev-vdW-DF2, 29 differences between them of over 0.2 eV (0.87 on average) were 58% off, and 86% had the right sign. So rev-vdW-DF2 missed our pass mark (0.2 eV and 25%, with differences under 50% off and 85% right in sign). RPBE met it. Trends between faces are barely tested. No measured case had a halogen, a precursor or a large ligand, or was on Mo or a silicide.", "A random 162 steps were searched again on PET-MAD alone, about three times as hard and from another seed. In rev-vdW-DF2 its top was over 0.1 eV lower (about 14% of a typical barrier) in 24, and that much higher in 11. Only 10 of the lower ones were converged saddles that lead to the products, and those were at most 0.5 eV lower.", "As a test of the program alone, VASP made r²SCAN+rVV10 single points on the same structures for 1099 steps of smaller fragments without spin. Its barriers differed from our DFT code's by a mean 0.004 eV (0.6% of their mean size), and by at most 0.03."], "outcome": "The top is a saddle that was converged on DFT's forces, with a negative curvature along its mode. DFT relaxations from its two sides gave the structures before and after it. Those could stop at 0.05 eV/Å, so either may be a shelf and no true minimum.", "top_above_the_reactants_eV": {"rev-vdW-DF2": 1.37, "r²SCAN+rVV10": 1.48, "optB88-vdW": 1.49, "RPBE": 1.45, "range": "0.12 eV, 8% of their mean size (0.12 eV without RPBE)"}, "reaction_energy_eV": {"rev-vdW-DF2": -0.01, "r²SCAN+rVV10": -0.15, "optB88-vdW": 0.09, "RPBE": 0.2, "range": "0.35 eV, 311% of their mean size (0.24 eV without RPBE)", "signs": "differ"}, "rates": {"about": "By transition-state theory, at kT/h over the highest in free energy of the top and the two sides, with no tunnelling, diffusion or count of equivalent paths. Where two fragments meet, a constant is per site, and is to be multiplied by both coverages. The adsorbate's atoms vibrate harmonically on a rigid slab, with imaginary modes and those under 50 cm⁻¹ raised to that, which understates the entropy of what is loosely bound.", "°C": [200, 300, 400], "forward": {"rev-vdW-DF2_zero_point_change_to_the_top_eV": -0.06, "rev-vdW-DF2_prefactor_over_the_top_at_300_°C_per_s": "2.9e+12", "log10_rate_constant_per_s": {"rev-vdW-DF2": [-1.5, 0.9, 2.7], "r²SCAN+rVV10": [-2.8, -0.1, 1.8], "optB88-vdW": [-2.9, -0.2, 1.7], "RPBE": [-2.4, 0.2, 2.1], "range": [1.4, 1.1, 1.0], "range_without_RPBE": [1.4, 1.1, 1.0]}}, "backward": {"rev-vdW-DF2_zero_point_change_to_the_top_eV": 0.0, "rev-vdW-DF2_prefactor_over_the_top_at_300_°C_per_s": "1.3e+13", "log10_rate_constant_per_s": {"rev-vdW-DF2": [-1.5, 1.1, 2.9], "r²SCAN+rVV10": [-4.3, -1.2, 1.0], "optB88-vdW": [-1.8, 0.8, 2.7], "RPBE": [-0.2, 2.2, 3.9], "range": [4.1, 3.4, 2.9], "range_without_RPBE": [2.8, 2.3, 1.9]}}}, "in_rev-vdW-DF2": {"apart": {"SiH2CH3*": "Si to 1 Si and 1 Ti; H to 1 Ti", "CH3*": "C to 1 Si; H to 1 Ti", "SiH2*": "Si to 2 Si and 2 Ti; H to 1 Ti"}, "along_the_path": {"before": {"eV_against_the_top_on_the_structures_mesh": -0.59, "parting_C1–Si5_Å": 1.9, "bonded": "Si to 2 Si and 2 Ti; H to 1 Ti"}, "top": {"eV_against_the_top_on_the_structures_mesh": 0.0, "parting_C1–Si5_Å": 2.15, "bonded": "C to 1 Si; Si to 1 Si and 2 Ti; H to 1 Ti"}, "after": {"eV_against_the_top_on_the_structures_mesh": -1.16, "parting_C1–Si5_Å": 3.39, "bonded": "C to 1 Si; Si to 4 Si and 2 Ti; H to 1 Ti"}}, "at_the_top": {"bonds_to_the_slab_Å": {"C1–Si(s)": [2.24], "Si5–Si(s)": [2.38], "Si5–Ti(s)": [2.66, 2.71], "H7–Ti(s)": [1.92]}, "own_bonds_Å": {"C1–H2": 1.11, "C1–H3": 1.1, "C1–H4": 1.1, "C1–Si5": 2.15, "Si5–H6": 1.5, "Si5–H7": 1.59}, "bader_charge_e": -0.51, "bader_charges_e": {"C1": -0.67, "H2": 0.05, "H3": 0.05, "H4": 0.05, "Si5": 1.26, "H6": -0.6, "H7": -0.65}, "work_function_eV": {"clean": 4.95, "with_it": 4.49}, "d_band_centre_of_the_bonded_atoms_when_clean_eV": 1.01, "largest_move_of_a_slab_atom_Å": 0.29, "wavenumbers_cm-1": "240i 107 116 155 161 313 366 520 600 623 701 739 1193 1238 1368 1378 1571 2104 2903 2961 3038", "structure_Å": "C1 0.00 0.00 2.22; H2 0.83 0.73 2.10; H3 0.44 -0.82 2.82; H4 -0.79 0.53 2.77; Si5 -1.20 -1.34 1.04; H6 -1.69 -2.02 2.28; H7 -2.37 -0.27 0.91; Si(s) 0.23 0.26 0.00; Ti(s) 0.18 -2.28 -1.03; Ti(s) -2.40 -0.02 -1.00"}}, "run_times": ["a search for a fragment's poses with the learned potential PET-MAD (97 atoms): 400 s on 16 vCPUs (Intel Xeon).", "a search for a step's saddles with the learned potential PET-MAD (97 atoms): 2,037 s on 16 vCPUs (Intel Xeon).", "rev-vdW-DF2 search for a saddle and its ends in our DFT code, with the learned potential PET-MAD choosing the steps, 2 runs (97 atoms): 654 to 741 s each on 16 vCPUs (AMD EPYC).", "rev-vdW-DF2 relaxation of a slab in our DFT code (90 atoms): 52 s on 16 vCPUs (Intel Xeon).", "rev-vdW-DF2 single point on a slab in our DFT code, with a search for lower electronic states, 3 runs (90 to 97 atoms): 31 to 283 s each on 16 vCPUs (AMD EPYC, Intel Xeon).", "r²SCAN+rVV10 single point on a slab in our DFT code, with a search for lower electronic states, 2 runs (90 to 97 atoms): 119 to 310 s each on 16 vCPUs (AMD EPYC).", "optB88-vdW single point on a slab in our DFT code, with a search for lower electronic states, 2 runs (90 to 97 atoms): 33 to 72 s each on 16 vCPUs (AMD EPYC).", "RPBE single point on a slab in our DFT code, with a search for lower electronic states, 2 runs (90 to 97 atoms): 41 to 44 s each on 16 vCPUs (AMD EPYC).", "searches for saddles and their ends with a learned potential, and not DFT (97 atoms): 19 s on one shared H100.", "rev-vdW-DF2 force constants of an adsorbate by finite differences in our DFT code, 2 runs (97 atoms): 326 to 378 s each on 16 vCPUs (AMD EPYC)."]}